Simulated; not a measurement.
{"material": "amorphous B₆₁Si₂₀C₁₄N₅ at 2.102 g/cm³", "family": "covalent amorphous films", "design": {"base": "B", "second": "N", "second_percent": 5, "third": "C", "third_percent": 14, "fourth": "Si", "fourth_percent": 20, "packing": 82}, "nominal_atomic_percent": {"B": 61.0, "C": 14.0, "N": 5.0, "Si": 20.0}, "method": "One cell of this glass, which learned potentials quenched from the melt and DFT then relaxed. One cell's values scatter about the glass's. Springs hindered gas molecules from forming while it was hot, and where there is Si they also hinder any O from bonding to C or H. The density is an input. So fast a quench leaves far more dangling bonds than a real film has, and the composition may really crystallise or unmix. VASP then calculated the cells in r²SCAN+rVV10 at one k-point, without spin. A cell counts as relaxed if no force is over 0.15 eV/Å. A learned potential proposes how the ions follow a strain or a field, and directions in which it slides are pinned. That can leave one cell's modulus a fifth too high. The moduli are Voigt's averages, an upper bound. Neighbours are counted within 0.4 Å of the sum of their covalent radii but not across four-membered rings, and their means are over the atoms other than hydrogen. The mean bond length averages each kind of bond's median, and leaves out bonds to hydrogen. The formation energy is from the elements' crystals and molecules, whose runs had their own cutoff and k-meshes, with no correction. The electrons' responses are plain r²SCAN's. The spectrum is of independent electrons on a finer mesh, with the empty bands raised by HSE06's shift. The index is at 633 nm, from ε∞ in a finite field, with that spectrum's dispersion. A defect's absorption can pull a cell's index below √ε∞.", "check_against_measurements": {"summary": "Against measurements on deposited films, at their measured densities, this method's mean error, and its root-mean-square error in a change, were: Young's modulus 15% high and 31% (9 cases, and 4 with no value); index 31% high and 76% (10 cases, and 7 with no value); dielectric constant κ 4% low and 23% (13 cases, and 1 with no value). Over amorphous materials of all sorts, they were 1% high and 2% for 50 bond lengths, and 1% high and 13% for 53 coordination numbers. The index did no better than predicting no change. No formation energy or thermal conductivity was compared.", "properties": {"Young's modulus": {"bar": "missed, with an error in a change of 31%, against a bar of 22% and 143% for predicting no change", "least_change_taken_as_resolved": "37%"}, "dielectric constant κ": {"bar": "missed, with an error in a change of 23%, against a bar of 15% and 40% for predicting no change", "least_change_taken_as_resolved": "27%"}, "mean bond length": {"bar": "missed, with an error in a change of 2.7% among films, against a bar of 2% and 22% for predicting no change", "least_change_taken_as_resolved": "4%"}, "mean coordination number": {"bar": "missed, with an error in a change of 13% (15% among films), against a bar of 10% and 69% for predicting no change", "least_change_taken_as_resolved": "17%"}}, "failed": {"refractive index": "an error in a change of 76%, against a bar of 3.5% and 18% for predicting no change"}}, "doubts": ["Its gap in r²SCAN is under 0.25 eV on the spectrum's finer mesh, and defect levels often inflate such a cell's ε∞, which here is 11.8."], "atoms_in_the_cell": {"B": 61, "C": 14, "N": 5, "Si": 20}, "density_g_per_cm3": 2.102, "youngs_modulus_gpa": 180.173, "mean_coordination": 4.5, "mean_bond_length_angstrom": 1.825, "formation_energy_ev_per_atom": 0.264, "pressure_gpa": -5.22, "bulk_modulus_gpa": 107.157, "shear_modulus_gpa": 73.855, "electronic_dielectric_constant": 11.8, "hse06_gap_between_levels_at_gamma_ev": 0.783, "failures": [], "structure_from_the_learned_potential": {"cubic_cell_side_angstrom": 10.485, "positions_angstrom": {"B": [[2.193, 9.825, 10.336], [0.683, 7.785, 1.874], [1.488, 9.247, 1.432], [3.612, 0.813, 1.964], [6.479, 3.593, 0.083], [9.325, 5.825, 7.628], [4.949, 4.391, 0.654], [6.199, 1.604, 0.349], [7.244, 2.528, 3.734], [9.906, 7.171, 0.794], [3.435, 6.23, 7.87], [4.237, 8.088, 5.213], [8.76, 8.097, 4.208], [2.376, 5.994, 10.476], [8.144, 2.202, 8.758], [3.297, 9.56, 1.197], [10.391, 0.799, 5.278], [3.715, 3.129, 0.121], [1.032, 5.387, 6.328], [1.8, 6.843, 6.621], [2.439, 10.143, 2.658], [0.172, 7.341, 3.535], [9.119, 2.224, 6.078], [1.798, 1.093, 10.129], [8.581, 3.239, 4.738], [7.572, 5.936, 4.894], [2.004, 1.438, 2.511], [4.803, 7.898, 6.825], [1.112, 6.732, 8.317], [9.889, 2.215, 4.547], [4.24, 4.142, 5.552], [4.994, 1.768, 2.441], [0.915, 1.632, 1.119], [6.113, 8.542, 2.248], [10.246, 5.49, 10.33], [3.447, 0.559, 0.174], [0.107, 6.635, 5.514], [7.498, 4.372, 5.351], [7.121, 10.433, 0.639], [8.825, 1.242, 10.203], [4.324, 2.749, 8.702], [8.384, 9.073, 2.811], [4.12, 5.903, 1.119], [5.198, 2.722, 1.0], [0.762, 0.216, 2.149], [9.807, 5.766, 3.387], [7.19, 0.843, 9.615], [5.139, 3.173, 4.627], [2.642, 1.974, 0.917], [0.619, 0.009, 0.33], [7.846, 4.521, 10.411], [6.126, 2.294, 9.174], [9.135, 4.998, 4.877], [0.948, 6.299, 0.954], [8.795, 2.243, 3.137], [4.553, 1.726, 10.04], [1.027, 6.06, 2.666], [3.466, 7.051, 6.364], [3.35, 4.706, 0.211], [9.818, 5.489, 1.699], [9.392, 7.482, 2.386]], "C": [[2.558, 6.699, 9.103], [9.32, 7.316, 9.815], [10.202, 8.021, 4.925], [5.77, 2.32, 3.65], [9.924, 5.43, 6.251], [7.216, 9.515, 1.917], [9.025, 1.958, 7.497], [7.15, 9.728, 9.689], [7.504, 7.442, 5.045], [9.867, 0.063, 9.758], [7.27, 3.507, 9.009], [10.17, 6.252, 8.897], [1.214, 8.106, 7.431], [9.323, 4.434, 0.584]], "N": [[5.939, 8.116, 7.59], [8.815, 8.789, 7.396], [0.382, 0.13, 6.541], [1.451, 1.611, 8.752], [7.829, 6.144, 7.779]], "Si": [[5.895, 7.675, 4.084], [1.443, 2.226, 4.312], [2.244, 3.784, 5.897], [4.55, 4.493, 7.554], [2.975, 9.432, 4.464], [9.557, 2.565, 1.139], [4.304, 5.965, 4.652], [6.022, 8.254, 9.452], [4.645, 7.94, 0.934], [8.861, 9.087, 9.197], [7.603, 6.438, 9.649], [9.615, 0.29, 3.401], [7.524, 7.743, 6.896], [10.415, 1.002, 8.203], [2.996, 5.778, 2.755], [2.106, 0.534, 5.934], [2.231, 8.496, 8.873], [2.668, 2.176, 7.662], [6.911, 4.596, 7.389], [10.349, 8.913, 6.531]]}}, "structure_relaxed_by_dft": {"cubic_cell_side_angstrom": 10.485, "positions_angstrom": {"B": [[2.18, 9.85, 10.318], [0.663, 7.801, 1.88], [1.499, 9.239, 1.424], [3.662, 0.797, 1.933], [6.41, 3.985, 10.462], [9.321, 5.849, 7.605], [4.878, 4.513, 0.52], [6.02, 1.266, 0.508], [7.076, 3.045, 4.003], [9.825, 7.257, 0.799], [3.38, 6.208, 7.894], [4.212, 8.031, 5.204], [8.86, 7.999, 4.18], [2.198, 5.906, 10.463], [8.234, 2.315, 8.856], [3.3, 9.556, 1.161], [0.039, 0.738, 5.251], [3.719, 3.123, 0.197], [1.022, 5.295, 6.35], [1.796, 6.771, 6.631], [2.473, 10.129, 2.642], [0.097, 7.322, 3.547], [9.062, 2.311, 6.134], [1.794, 1.112, 10.13], [8.671, 3.281, 4.649], [7.69, 5.928, 4.879], [2.043, 1.414, 2.517], [4.823, 7.876, 6.792], [1.113, 6.726, 8.317], [9.835, 2.057, 4.593], [4.234, 4.136, 5.531], [5.168, 1.71, 2.238], [0.934, 1.645, 1.128], [6.113, 8.32, 2.174], [10.316, 5.354, 10.205], [3.434, 0.571, 0.144], [0.208, 6.684, 5.673], [7.429, 4.245, 5.333], [7.039, 10.286, 0.751], [8.82, 1.231, 10.25], [4.252, 2.813, 8.644], [8.403, 9.279, 2.962], [3.992, 5.892, 1.114], [5.373, 2.77, 0.716], [0.793, 0.226, 2.145], [9.622, 5.793, 3.301], [7.23, 0.791, 9.835], [5.26, 3.282, 4.52], [2.659, 1.973, 0.949], [0.613, 0.02, 0.327], [7.917, 4.598, 10.392], [6.147, 2.331, 9.574], [9.098, 4.967, 4.847], [0.779, 6.315, 0.96], [8.986, 2.394, 3.138], [4.504, 1.756, 9.917], [0.904, 6.039, 2.644], [3.447, 7.028, 6.387], [3.184, 4.657, 0.2], [9.864, 5.374, 1.681], [9.321, 7.646, 2.397]], "C": [[2.516, 6.671, 9.138], [9.326, 7.341, 9.792], [10.282, 8.003, 4.955], [5.816, 2.442, 3.453], [9.916, 5.453, 6.221], [7.249, 9.34, 2.012], [9.032, 2.02, 7.549], [7.143, 9.667, 9.711], [7.534, 7.424, 5.013], [9.862, 0.062, 9.76], [7.25, 3.522, 9.013], [10.172, 6.251, 8.88], [1.239, 8.092, 7.433], [9.426, 4.375, 0.517]], "N": [[5.948, 8.113, 7.566], [8.83, 8.781, 7.378], [0.419, 0.131, 6.571], [1.426, 1.66, 8.769], [7.826, 6.133, 7.753]], "Si": [[5.896, 7.541, 4.037], [1.454, 2.172, 4.31], [2.233, 3.762, 5.83], [4.547, 4.531, 7.553], [2.916, 9.359, 4.451], [9.598, 2.595, 1.132], [4.26, 5.951, 4.593], [6.026, 8.199, 9.451], [4.597, 7.927, 0.913], [8.86, 9.088, 9.194], [7.64, 6.463, 9.626], [9.717, 0.26, 3.436], [7.53, 7.739, 6.875], [10.407, 1.017, 8.222], [2.887, 5.791, 2.754], [2.151, 0.494, 5.961], [2.228, 8.472, 8.908], [2.63, 2.174, 7.631], [6.88, 4.575, 7.39], [10.374, 8.918, 6.538]]}}, "run_times": ["melt and quenches on learned NEPs in LAMMPS, and an anneal on PET-MAD-S 1.6, 6 runs (100 atoms): 3,535 to 5,579 s each on 4 vCPUs (AMD EPYC, Intel Xeon).", "r²SCAN+rVV10 relaxation in VASP, 6 runs (100 atoms): 476 to 1,364 s each on 16 vCPUs (AMD EPYC, Intel Xeon).", "r²SCAN response to a field in VASP, with no result, 2 runs: 42 to 3,054 s each on 16 vCPUs (AMD EPYC, Intel Xeon).", "r²SCAN+rVV10 elastic constants in VASP, 5 runs (100 atoms): 485 to 1,145 s each on 16 vCPUs (AMD EPYC, Intel Xeon).", "HSE06 levels in VASP, 4 runs (100 atoms): 92 to 257 s each on 16 vCPUs (AMD EPYC, Intel Xeon).", "r²SCAN optical spectrum in VASP, 4 runs (100 atoms): 318 to 451 s each on 16 vCPUs (AMD EPYC).", "r²SCAN response to a field in VASP, 2 runs (100 atoms): 1,029 to 1,574 s each on 16 vCPUs (AMD EPYC, Intel Xeon).", "r²SCAN response to a field in VASP (again, by damped steps, as the Born charges had missed their sum rule) (100 atoms): 3,950 s on 16 vCPUs (AMD EPYC).", "r²SCAN+rVV10 force constants in VASP, 2 runs (100 atoms): 477 to 557 s each on 16 vCPUs (AMD EPYC, Intel Xeon).", "r²SCAN+rVV10 elastic constants in VASP, with no result: 274 s on 16 vCPUs (Intel Xeon)."]}